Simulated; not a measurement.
{"formula": "Zr2AgGa2", "space_group": "C2/m", "property": "electric field gradients and quadrupole couplings", "method": {"name": "r²SCAN", "program": "dft", "known_error": "In our tests on 74 crystals, 83 quadrupole couplings of various elements lay typically 10% from the measured ones, and within 25% four times in five, though small ones can be far off."}, "notes": ["The gradients are for atoms at rest. Vzz is the tensor's principal value of largest size. A coupling is the size of eQVzz/h, for the isotope's tabulated quadrupole moment Q (Stone, IAEA, INDC(NDS)-0833, 2021). A site's number counts its element's sites in the structure's order."], "caution": "Some of these results are doubtful; see the notes after them.", "values": {"sites": {"Zr1": {"Vzz_1e21_V_per_m2": -4.46, "asymmetry": 0.74, "isotope": "91Zr", "quadrupole_coupling_size_MHz": 19.0, "highest_NQR_line_MHz": 5.24}, "Zr2": {"Vzz_1e21_V_per_m2": 4.94, "asymmetry": 0.79, "isotope": "91Zr", "quadrupole_coupling_size_MHz": 21.0, "highest_NQR_line_MHz": 5.75}, "Ag": {"Vzz_1e21_V_per_m2": -4.36, "asymmetry": 0.94}, "Ga1": {"Vzz_1e21_V_per_m2": 4.01, "asymmetry": 0.36, "Vzz_axis": "at 44° to its shortest bond (to Ga)", "isotope": "69Ga", "quadrupole_coupling_size_MHz": 16.6, "highest_NQR_line_MHz": 8.46}, "Ga2": {"Vzz_1e21_V_per_m2": -4.03, "asymmetry": 0.52, "Vzz_axis": "along b", "isotope": "69Ga", "quadrupole_coupling_size_MHz": 16.7, "highest_NQR_line_MHz": 8.71}}}, "structure": {"cell": {"a": 10.451, "b": 4.134, "c": 9.774, "beta": 117.29}, "sites": [["Zr", "4i", 0.0081, 0, 0.1854], ["Zr", "4i", 0.1837, 0, 0.5948], ["Ag", "4i", 0.2828, 0, 0.1458], ["Ga", "4i", 0.3689, 0, 0.9281], ["Ga", "4i", 0.4693, 0, 0.6122]], "relaxed_in": "r²SCAN", "starting_structure": "a calculated one from the Alexandria database"}, "ground_state": {"method": "r²SCAN", "program": "dft", "energy_above_hull_meV_per_atom": 96, "magnetic_order": "none"}, "notes_on_the_results": {"notes": ["By Löwdin's projections, Ga1's p orbital along the axis of Vzz holds 0.86 electrons, and the two across it 0.95 each on average; Ga2's p orbital along the axis of Vzz holds 0.95 electrons, and the two across it 0.87 each on average. These counts move charge from anions to cations, so they compare only between sites with like neighbours, and to about 0.03 electron. In our tests an imbalance of under 0.2 electron followed the gradient poorly.", "At Zr1, Zr2 and Ag, a coarser mesh of k-points may change the gradient by up to a quarter, or by 0.04 × 10²¹ V/m² where it is small.", "Where the asymmetry is near 1, Vzz's sign and axis say little."]}, "run_times": {"this_property": ["r²SCAN single point with electric field gradients, 2 runs (10 atoms): 16 s (1,024 k-points) and 30 s (2,304 k-points) on 16 vCPUs (AMD EPYC).", "r²SCAN single point (10 atoms, 480 k-points): 16 s on 16 vCPUs (Intel Xeon).", "Together these used 17 vCPU-minutes."]}}